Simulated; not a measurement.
{"formula": "Ca2Pt2GaGe3", "space_group": "Cm", "property": "optical response and colour of a metal", "method": {"name": "r²SCAN", "program": "dft", "known_error": "In our tests on 21 metals, its reflectance near 633 nm missed the measured one by 4 percentage points in the median, but by 19 to 28 in copper, TiN and AuAl₂, and in an earlier test by 38 in VN."}, "notes": ["The spectrum is that of independent particles, without local fields or spin–orbit coupling. The free electrons' damping isn't calculated, but taken as 0.1 eV. The transitions between bands are smeared by 0.1 eV, and their lifetimes, which would smooth peaks and dips, are left out.", "A reflectance is a flat surface's at normal incidence, and the colour is that of its mirror reflection in daylight. They and ε are means over polarisations. The film is free-standing and has that mean ε, and the sunlight is AM1.5G. The sphere is far smaller than the wavelength, and a value for a range is a mean over photon energy.", "The lowest plasmon is taken as the first energy at which ε₁ rises through zero with an ε₂ under 2, or under 5 if that zero is sharp. The strongest peak of energy loss can lie far higher. Over 8 eV ε₁ often grazes zero, so the plasmon can be many eV wide, and another zero could have counted. Its energy hasn't been tested against measurement."], "values": {"unscreened_plasma_energy_of_free_electrons_eV": 4.56, "least_unscreened_plasma_energy_over_polarisations_eV": 4.25, "polarisation_of_plasmon_and_onset": "in the direction in which the crystal conducts best", "lowest_plasmon_eV": 15.16, "interband_onset_eV": null, "reflectance_percent": {"450 nm": 45, "550 nm": 46, "633 nm": 46, "650 nm": 46}, "permittivity_at_633_nm": {"ε1": 1.4, "ε2": 14}, "interband_ε2": {"0.5 eV": 47, "0.75 eV": 36, "1 eV": 26, "1.25 eV": 17, "1.5 eV": 15, "2 eV": 14, "3 eV": 12, "5 eV": 8.8}, "colour_CIELAB": {"L*": 74, "a*": -2, "b*": 1, "C*": 2}, "sunlight_absorbed_by_an_opaque_piece_percent": 45, "daylight_through_a_10_nm_film_percent": 31, "width_of_hyperbolic_range_eV": 0.0, "absorption_of_a_small_sphere_in_water_um2_per_um3": {"400 to 700 nm": 17, "700 to 1350 nm": 7.9}, "mean_interband_ε2_from_800_to_2500_nm": 26}, "structure": {"cell": {"a": 10.488, "b": 4.279, "c": 6.776, "beta": 91.13}, "sites": [["Ca", "2a", 0, 0, 0], ["Ca", "2a", 0.1562, 0, 0.4993], ["Pt", "2a", 0.2802, 0, 0.9968], ["Pt", "2a", 0.8763, 0, 0.5056], ["Ga", "2a", 0.4362, 0, 0.3037], ["Ge", "2a", 0.4418, 0, 0.6998], ["Ge", "2a", 0.7143, 0, 0.8004], ["Ge", "2a", 0.7194, 0, 0.2007]], "relaxed_in": "r²SCAN", "starting_structure": "a calculated one from the Open Quantum Materials Database"}, "ground_state": {"method": "r²SCAN", "program": "dft", "energy_above_hull_meV_per_atom": 54, "magnetic_order": "none"}, "notes_on_the_results": {"notes": ["The free electrons' plasma energy is 4.56 eV (4.8 along b, 4.6 at 17° from c and 4.3 at 18° from a). The plasmon is given for light polarised in the direction in which the crystal conducts best. That polarisation's ε₁ first rises through zero at 1.62 eV, but with an ε₂ of 11 that is too damped to count as a plasmon. The lowest zero that is sharp, or has little loss, is the plasmon at 15.16 eV.", "For light polarised in the direction in which the crystal conducts best, the ε₂ of the transitions between bands is already over 1 at 0.3 eV, the lowest energy that is looked at, so no onset is given. A clear window, in which it stays under 1 just above the plasmon, is looked for only where the plasmon lies under 5 eV.", "At 633 nm, by axis, ε is −1.4 + 15i at 29° from a, 1.2 + 16i at 30° from c and 4.4 + 10i along b. Depending on the polarisation, the reflectance runs from 37 to 50%, a contrast of 13 points.", "The absorption of a small sphere of it in water has no strong, clear peak between 0.5 and 5 eV, but rises to 57 μm² per μm³ by 5 eV. The sphere's plasmon needs ε₁ near −3.5 and a small ε₂.", "From 1.59 eV to 4.48 eV, ε₁ is negative for one polarisation and positive for another, and that is the widest of several such stretches. But to count as hyperbolic it has to be larger in size than ε₂ in both, and no such range is 0.05 eV wide. Within that stretch it comes nearest at 2.56 eV, where ε is −3.2 + 14i nearly perpendicular to the bc plane and 4.9 + 14i along b."]}, "run_times": {"this_property": ["r²SCAN single point with independent-particle optics (8 atoms, 420 k-points, 210-point k-mesh for the optics, 122 bands, k·p interpolation between the k-points): 3.0 min on 4 vCPUs (AMD EPYC)."]}}